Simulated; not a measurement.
{"step": "cyclo[C(CH3)CH2CH2CH2CH]* → cyclo[C(CH3)CH2CH2CHCH]* + H*", "face": "ZrSi₂(021)", "about": "Part of a network of reactions for the thermal atomic layer deposition of ZrSi2 on itself. The slab was cut from the crystal at rev-vdW-DF2's lattice (a = 3.698, b = 14.789, c = 3.674 Å), and is 8.9 Å thick, with its lowest 56% of atoms held and Si outermost. In rev-vdW-DF2 it had the lowest surface energy, by only 2.8%, of 36 endings of 9 low-index faces that aren't polar, each in its smallest cell, at chemical potentials midway between those of the film's equilibria with its two neighbouring solids. In rev-vdW-DF2's tests of this slab with Cl, CO and an adatom, a finer k-mesh than the energies' moved an energy of adsorption by up to 0.02 eV (1.3%), a wider cell (where the site was the same) by 0.03 eV (2.3%), and more held layers by 0.10 eV (7.1%), where the percentages are of those energies' mean size. By rev-vdW-DF2's static energies this ending would take up more Si even at the film's Si-poor limit, so a lone fragment here binds to a face that would probably be partly covered.", "method": "Plane-wave PAW DFT in our DFT code. rev-vdW-DF2 made the structures and vibrations, from starts that learned potentials proposed, and r²SCAN+rVV10, optB88-vdW and RPBE are single points on those structures. optB88-vdW is close kin to rev-vdW-DF2, so their agreement shows little, and RPBE has no dispersion, so it binds large fragments too weakly. A star marks what is adsorbed. Each fragment is alone in its cell on a clean face, where a film that grows is crowded and rough. Energies are electronic, with no zero-point energy unless they say so. The slab is Zr18Si36, with its lowest 30 atoms held, in a cell of 0.92 nm² by 27.5 Å, with a dipole correction. Its k-mesh is 2×2 shifted for structures and 3×3 for energies, which are extrapolated from a Gaussian smearing of 0.2 eV. Each energy had a search for lower electronic states. rev-vdW-DF2's also tested for a magnet, and the other methods have spin only where it found one. Wavenumbers are with the slab held still, so by the reduced mass the stretch of a bond to one of its atoms is too low, by up to about half where that atom is much the lighter. Reactants and products are each at their lowest found, and apart, from runs that aren't among those timed here. Free molecules and solids were relaxed in rev-vdW-DF2 too, in cells and meshes of their own, and each method has one cutoff for them and the slab. Atoms count as bonded within 1.22 times the sum of their covalent radii plus 0.1 Å, and hollows of different stacking aren't told apart.", "search": "The learned potential PET-MAD began 18 scans and 40 guesses with the bonds half made, and refined the lowest, which it also tried at 24 other places. Another learned potential climbed from 32 copies of the lowest tops. DFT tried 4 of the lowest paths, and a lower one may exist. Moves between sites and conformers are taken to be faster than the step. One calculator jumped between all these structures, which is the likely cause of any warning on its trajectory's energy.", "known_errors": ["Against 15 barriers of small molecules on Ru, Rh, Ir and NiAl, derived from measurements (three are those of functionals that match molecular beams, one of them RPBE), the mean absolute error was 0.41 eV (46% of the mean size) in rev-vdW-DF2, 0.50 (55%) in r²SCAN+rVV10, 0.35 (39%) in optB88-vdW and 0.16 (18%) in RPBE. On average rev-vdW-DF2 put the 7 from the gas 0.56 eV (77%) too low, the 5 splittings on the surface 0.29 eV (31%) too low and the 3 recombinations 0.28 eV (22%) too high. In rev-vdW-DF2, 29 differences between them of over 0.2 eV (0.87 on average) were 58% off, and 86% had the right sign. So rev-vdW-DF2 missed our pass mark (0.2 eV and 25%, with differences under 50% off and 85% right in sign). RPBE met it. Trends between faces are barely tested. No measured case had a halogen, a precursor or a large ligand, or was on Mo or a silicide.", "A random 162 steps were searched again on PET-MAD alone, about three times as hard and from another seed. In rev-vdW-DF2 its top was over 0.1 eV lower (about 14% of a typical barrier) in 24, and that much higher in 11. Only 10 of the lower ones were converged saddles that lead to the products, and those were at most 0.5 eV lower.", "As a test of the program alone, VASP made r²SCAN+rVV10 single points on the same structures for 1099 steps of smaller fragments without spin. Its barriers differed from our DFT code's by a mean 0.004 eV (0.6% of their mean size), and by at most 0.03."], "outcome": "The top is a saddle that was converged on DFT's forces, with a negative curvature along its mode. DFT relaxations from its two sides gave the structures before and after it. Those could stop at 0.05 eV/Å, so either may be a shelf and no true minimum.", "top_above_the_reactants_eV": {"rev-vdW-DF2": 0.93, "r²SCAN+rVV10": 1.06, "optB88-vdW": 0.98, "RPBE": 1.11, "range": "0.18 eV, 18% of their mean size (0.13 eV without RPBE)"}, "top_above_the_free_molecule_eV": {"rev-vdW-DF2": -0.14, "r²SCAN+rVV10": -0.17, "optB88-vdW": -0.09, "RPBE": 1.35, "range": "1.52 eV, 347% of their mean size (0.08 eV without RPBE)", "signs": "differ, but only by RPBE's"}, "reaction_energy_eV": {"rev-vdW-DF2": -0.18, "r²SCAN+rVV10": -0.19, "optB88-vdW": -0.22, "RPBE": -0.26, "range": "0.08 eV, 38% of their mean size (0.04 eV without RPBE)", "signs": "agree"}, "rates": {"about": "By transition-state theory, at kT/h over the highest in free energy of the top and the two sides, with no tunnelling, diffusion or count of equivalent paths. Where two fragments meet, a constant is per site, and is to be multiplied by both coverages. The adsorbate's atoms vibrate harmonically on a rigid slab, with imaginary modes and those under 50 cm⁻¹ raised to that, which understates the entropy of what is loosely bound.", "°C": [200, 300, 400], "forward": {"rev-vdW-DF2_zero_point_change_to_the_top_eV": -0.16, "rev-vdW-DF2_prefactor_over_the_top_at_300_°C_per_s": "5.3e+12", "log10_rate_constant_per_s": {"rev-vdW-DF2": [4.4, 5.9, 7.0], "r²SCAN+rVV10": [3.0, 4.8, 6.0], "optB88-vdW": [3.9, 5.5, 6.7], "RPBE": [2.6, 4.4, 5.7], "range": [1.8, 1.5, 1.3], "range_without_RPBE": [1.4, 1.1, 1.0]}}, "backward": {"rev-vdW-DF2_zero_point_change_to_the_top_eV": -0.05, "rev-vdW-DF2_prefactor_over_the_top_at_300_°C_per_s": "1.7e+12", "log10_rate_constant_per_s": {"rev-vdW-DF2": [0.8, 2.8, 4.3], "r²SCAN+rVV10": [-0.7, 1.6, 3.2], "optB88-vdW": [0.0, 2.1, 3.7], "RPBE": [-1.9, 0.6, 2.4], "range": [2.7, 2.2, 1.9], "range_without_RPBE": [1.5, 1.2, 1.1]}}, "from_the_gas": {"about": "Of an ideal gas that is trapped at every collision, and then either leaves or takes this step, on 15 sites a nm².", "collisions_per_site_and_s_at_10_Pa": [8900.0, 8100.0, 7500.0], "log10_chance_per_collision": {"rev-vdW-DF2": [-2.7, -3.1, -3.3], "r²SCAN+rVV10": [-2.3, -2.8, -3.0], "optB88-vdW": [-3.2, -3.5, -3.7], "RPBE": [-18.6, -16.2, -14.5], "range": [16.3, 13.4, 11.5], "range_without_RPBE": [0.9, 0.7, 0.7]}}}, "in_rev-vdW-DF2": {"apart": {"cyclo[C(CH3)CH2CH2CH2CH]*": "C to 1 Si (×2)", "cyclo[C(CH3)CH2CH2CHCH]*": "C to 1 Si", "H*": "H to 1 Si and 1 Zr"}, "along_the_path": {"before": {"eV_against_the_top_on_the_structures_mesh": -0.48, "parting_C8–H9_Å": 1.11, "bonded": "C to 1 Si; C to 1 Si and 1 Zr"}, "top": {"eV_against_the_top_on_the_structures_mesh": 0.0, "parting_C8–H9_Å": 1.54, "bonded": "C to 1 Si; C to 1 Zr (×2); H to 1 Si and 1 Zr"}, "after": {"eV_against_the_top_on_the_structures_mesh": -0.49, "parting_C8–H9_Å": 2.61, "bonded": "C to 1 Si; C to 1 Zr; H to 1 Si and 2 Zr"}}, "at_the_top": {"bonds_to_the_slab_Å": {"C5–Si(s)": [1.96], "C6–Zr(s)": [2.69], "C8–Zr(s)": [2.75], "H9–Si(s)": [1.74], "H9–Zr(s)": [2.02]}, "own_bonds_Å": {"C1–C5": 1.53, "C5–C6": 1.49, "C6–C8": 1.41, "C8–C11": 1.52, "C5–C14": 1.55, "C11–C14": 1.55}, "bader_charge_e": -1.03, "bader_charges_e": {"C1": 0.01, "C5": -0.53, "C6": -0.19, "C8": -0.12, "C11": 0.03, "C14": 0.03}, "work_function_eV": {"clean": 4.95, "with_it": 4.04}, "d_band_centre_of_the_bonded_atoms_when_clean_eV": 1.31, "largest_move_of_a_slab_atom_Å": 0.22, "wavenumbers_cm-1": "735i 81 92 123 139 195 223 246 255 319 387 497 627 709 733 770 798 828 889 922 964 993 1033 1043 1073 1109 1150 1167 1202 1239 1262 1294 1336 1351 1404 1420 1427 1432 1437 2843 2896 2913 2947 2957 2976 2982 3035 3064", "structure_Å": "C1 0.00 0.00 2.15; H2 -0.17 0.31 3.19; H3 0.59 -0.93 2.16; H4 0.61 0.78 1.66; C5 -1.34 -0.22 1.45; C6 -2.20 1.00 1.36; H7 -1.75 2.00 1.27; C8 -3.52 0.77 1.76; H9 -4.62 0.68 0.69; H10 -4.10 1.59 2.21; C11 -3.65 -0.66 2.28; H12 -4.05 -0.67 3.30; H13 -4.36 -1.25 1.66; C14 -2.22 -1.25 2.20; H15 -2.23 -2.25 1.72; H16 -1.81 -1.39 3.21; Si(s) -1.18 -0.47 -0.48; Zr(s) -3.54 1.16 -0.96; Si(s) -6.21 0.62 -0.01"}}, "notes": ["In RPBE the reactant lies above the free molecule at this structure, so that method's rates here mean little.", "No barrier was sought between the gas and its adsorbed state."], "run_times": ["a search for a fragment's poses with the learned potential PET-MAD (70 atoms): 605 s on 16 vCPUs (AMD EPYC).", "a search for a step's saddles with the learned potential PET-MAD (70 atoms): 892 s on 16 vCPUs (AMD EPYC).", "rev-vdW-DF2 search for a saddle and its ends in our DFT code, with the learned potential PET-MAD choosing the steps, 2 runs (70 atoms): 292 to 768 s each on 16 vCPUs (Intel Xeon).", "rev-vdW-DF2 relaxation of a slab in our DFT code (54 atoms): 18 s on 16 vCPUs (AMD EPYC).", "rev-vdW-DF2 single point on a slab in our DFT code, with a search for lower electronic states, 3 runs (54 to 70 atoms): 10 to 330 s each on 16 vCPUs (AMD EPYC, Intel Xeon).", "r²SCAN+rVV10 single point on a slab in our DFT code, with a search for lower electronic states, 2 runs (54 to 70 atoms): 73 to 227 s each on 16 vCPUs (AMD EPYC, Intel Xeon).", "optB88-vdW single point on a slab in our DFT code, with a search for lower electronic states, 2 runs (54 to 70 atoms): 32 to 75 s each on 16 vCPUs (AMD EPYC, Intel Xeon).", "RPBE single point on a slab in our DFT code, with a search for lower electronic states, 2 runs (54 to 70 atoms): 42 to 72 s each on 16 vCPUs (Intel Xeon).", "searches for saddles and their ends with a learned potential, and not DFT (70 atoms): 22 s on one shared H100.", "rev-vdW-DF2 force constants of an adsorbate by finite differences in our DFT code, 3 runs (70 atoms): 376 to 752 s each on 16 vCPUs (AMD EPYC, Intel Xeon)."]}